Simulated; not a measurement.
{"formula": "Cr2N", "space_group": "P-31m", "property": "relaxed structure and ground state", "method": {"name": "revPBE", "program": "dft", "in_general": "The crystal is relaxed with density functional theory in a plane-wave PAW code, using revPBE, a GGA functional, with spin. DFT starts from a learned potential's guess (PET-MAD or PET-OMat) where that lies near the starting structure, and from the starting structure too where the guess goes far. A few collinear magnetic orders are tried wherever a moment survives, and the relaxation keeps the starting symmetry unless such an order lowers it. All this is at 0 K, for perfectly ordered crystals, without zero-point energy, spin–orbit coupling, a Hubbard U or long-range dispersion forces."}, "values": {"volume_Å3_per_atom": 10.04, "density_g_per_cm3": 6.51, "formation_energy_eV_per_atom": -0.292, "band_gap_eV": 0.0, "magnetic_order": "antiferromagnetic", "net_spin_moment_μB_per_formula_unit": 0.0, "largest_atomic_spin_moment_μB": 1.23}, "structure": {"cell": {"a": 4.809, "c": 4.511}, "sites": [["Cr", "6k", 0.3338, 0, 0.2461], ["N", "1a", 0, 0, 0], ["N", "2d", "1/3", "2/3", 0.5]], "relaxed_in": "revPBE", "starting_structure": "a measured one from the Crystallography Open Database", "before_relaxation": {"space_group": "P-31m", "cell": {"a": 4.811, "c": 4.477}, "sites": [["Cr", "6k", 0.333, 0, 0.2491], ["N", "1a", 0, 0, 0], ["N", "2d", "1/3", "2/3", 0.5]]}}, "measured": ["Measured at an unlisted temperature: a = 4.811 Å and c = 4.477 Å (Cabana et al., Inorganic Chemistry, 2004; COD 4311894). The relaxed volume is 0.7% larger. In the measured cell, the relaxed fractional coordinates put every atom within 0.02 Å of its measured place."], "notes_on_the_results": {"notes": ["Relaxed Cr₂N: space group P-31m, 9 atoms in the primitive cell, 10.04 Å³ per atom, 6.51 g/cm³", "Neighbours: Cr has 3 N (1 at 1.95 and 2 at 1.97 Å) and 12 Cr at 2.74 to 2.80 Å. N1 has 6 Cr at 1.95 Å [NCr₆ octahedron]. N2 has 6 Cr at 1.97 Å [NCr₆ octahedron].", "Formation energy: −0.292 eV per atom, from antiferromagnetic bcc Cr (space group Im-3m) and N₂ molecules.", "Magnetism: antiferromagnetic, with no net moment. Spins are opposed in 2/3 of the Cr–Cr pairs at 2.74 Å and in 2/3 at 2.78 Å. The spins form alternating (100) layers, 1.4 Å apart. The pairs that N bridges at over 140° are Cr–N–Cr at 3.90 Å (180°) and 3.94 Å (180°), all parallel. The moments within atomic spheres, whose radii are about 0.4 of each atom's shortest bond and so grow with it, are Cr ±1.23 and ±1.08; N1 ±0.05; N2 ±0.05 μB.", "This is the lowest state found from 27 collinear starts. On one structure close to the final one, rougher runs with fewer k-points give the states these energies in meV per Cr, by the share of pairs that are opposed: this order (2/3 of other Cr–Cr at 2.74 Å, 2/3 of bridged Cr–Cr at 2.74 Å, 2/3 of Cr–Cr at 2.78 Å, none of bridged Cr–Cr at 3.90 Å and none at 3.94 Å), −40; none of other Cr–Cr at 2.74 Å, 2/3 of bridged Cr–Cr at 2.74 Å, 59% of Cr–Cr at 2.78 Å, none of bridged Cr–Cr at 3.90 Å and 2/3 at 3.94 Å (0.7 to 1.0 μB on Cr), −16.9; all of other Cr–Cr at 2.74 Å, 1/3 of bridged Cr–Cr at 2.74 Å, 63% of Cr–Cr at 2.78 Å, all of bridged Cr–Cr at 3.90 Å and 1/3 at 3.94 Å (0.5 to 0.7 μB on Cr), −0.2; parallel (0.3 μB on Cr), 0. With each relaxed and with the full k-points, this state lies 25 meV per Cr below the state without moments. The list leaves out further states, from +0.6 up.", "This order strains the crystal by up to 0.9% and shifts atoms by up to 0.05 Å, which is averaged out in the structure above.", "Band gap (revPBE): none, so it is a metal. The density of states at the Fermi level, averaged over about 0.1 eV, is 0.73 per eV per atom."]}, "run_times": {"this_calculation": ["revPBE single point, 19 runs: from 11 s (9 atoms, 150 k-points, spin-polarised) to 44 s (18 atoms, 256 k-points, light settings) on 4 vCPUs, summing to 8.5 min.", "revPBE single point, 6 runs (spin-polarised): from 9 s to 26 s (both of those: 18 atoms, 256 k-points, light settings) on 16 vCPUs, summing to 1.7 min.", "revPBE relaxation, 5 runs (spin-polarised): from 12 s (9 atoms, 576 k-points, 7 steps) to 40 s (18 atoms, 224 k-points, 10 steps) on 16 vCPUs, summing to 96 s.", "revPBE single point, 6 runs (9 atoms, spin-polarised): from 29 s (5×5×5 k-mesh) to 4.8 min (8×8×8 k-mesh, light settings) on 4 vCPUs (Intel Xeon), summing to 15 min.", "revPBE single point, 3 runs (spin-polarised): from 9 s (18 atoms, 256 k-points, light settings) to 78 s (9 atoms, 8×8×8 k-mesh, light settings) on 16 vCPUs, summing to 2.0 min.", "revPBE single point with band energies (18 atoms, 600 k-points, bands at 366 k-points, spin-polarised): 39 s on 16 vCPUs (AMD EPYC).", "Together these used 3.1 vCPU-hours."]}}